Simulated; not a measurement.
{"formula": "Sr2PdPt4Ge3", "space_group": "P-4m2", "property": "relaxed structure and formation energy", "method": {"name": "r²SCAN", "program": "our DFT code", "known_error": "On alloys and other crystals with few anions or none in our tests, it missed measured formation enthalpies by 0.05 eV per atom and volumes by 1.5% on average. Its competing phases and elements may have used any of our builds. Put on one zero, their energies agreed within 0.13 meV per atom in nine of ten, but about one magnetic run in fifty ended in another state."}, "notes": ["A learned potential took the relaxation's first steps, and DFT finished it. No distortion of lower symmetry was looked for, except any that an order of spins or orbitals brings, so the crystal may be unstable against one.", "The values with spin–orbit coupling rest on a further run, with no atom moved. All the others leave it out. In our tests on six compounds, our DFT code and VASP differed by 0.01 eV per atom on average in the coupling's effect on the formation energy.", "The hull is built from a list of measured and predicted phases of these elements, in the same method. Most of those were relaxed by a learned potential and then loosely by DFT, which in a few left the potential's cell as it was.", "In our tests the cohesive energies of 22 transition metals missed by 0.4 eV per atom on average, and a compound carries its elements' errors in proportion.", "The states at the Fermi level are averaged over about 0.1 eV.", "A label such as Pt1 counts that element's sites, in the structure's order.", "The formation energy is relative to fcc Sr (ferromagnetic in r²SCAN, unlike the real metal; the moments lower that metal by about 8 meV per Sr atom), fcc Pd (ferromagnetic in r²SCAN, unlike the real metal; the moments lower that metal by about 10 meV per Pd atom), fcc Pt and diamond Ge.", "Our list of phases has no other structure of this formula, so none was compared."], "values": {"formation_energy_eV_per_atom": -0.775, "energy_above_hull_meV_per_atom": 53, "cohesive_energy_eV_per_atom": 4.98, "band_gap_eV": 0.0, "states_at_fermi_level_per_eV_per_atom": 0.51, "unenhanced_sommerfeld_coefficient_mJ_per_K2_per_mol_of_atoms": 1.21, "density_g_per_cm3": 10.78, "volume_Å3_per_atom": 19.71, "magnetic_order": "none", "formation_energy_with_spin_orbit_eV_per_atom": -0.749, "band_gap_with_spin_orbit_eV": 0.0, "states_at_fermi_level_with_spin_orbit_per_eV_per_atom": 0.53, "dimensions_of_bonding": 3, "is_polar": false, "nearest_neighbours_Å": {"Pt–Ge": 2.43, "Pd–Pt": 2.63, "Sr–Pt": 3.25}, "neighbours": {"Sr": "8 Pt (4 at 3.25 and 4 at 3.44 Å), 2 Pd at 3.34 Å and 6 Ge (2 at 3.34 and 4 at 3.37 Å) [1 more Ge at 3.96 Å]", "Pd": "4 Pt at 2.63 Å, 4 Ge at 3.08 Å and 4 Sr at 3.34 Å [distorted cuboctahedron]", "Pt1 and Pt2": "4 Ge at 2.53 Å, 4 Pt at 3.08 Å and 4 Sr at 3.44 Å", "Pt3": "3 Ge (1 at 2.43 and 2 at 2.63 Å), 2 Pd at 2.63 Å and 4 Sr at 3.25 Å", "Ge1": "4 Pt at 2.63 Å, 4 Pd at 3.08 Å and 4 Sr at 3.34 Å [distorted cuboctahedron]", "Ge2": "5 Pt (1 at 2.43 and 4 at 2.53 Å) and 4 Sr at 3.37 Å [1 more Sr at 3.96 Å]"}, "lowest_mixture_of_other_formulas": [{"formula": "SrPt2Ge2", "space_group": "P2_1/c", "share_of_atoms": 0.625, "formation_energy_eV_per_atom": -0.858, "structure_is_by_analogy": true}, {"formula": "SrPt2", "space_group": "Fd-3m", "share_of_atoms": 0.225, "formation_energy_eV_per_atom": -0.946, "structure_is_from": "the Materials Project"}, {"formula": "Pd2Ge", "space_group": "P-62m", "share_of_atoms": 0.15, "formation_energy_eV_per_atom": -0.522, "structure_is_from": "the Materials Project"}], "energy_above_that_mixture_meV_per_atom": 53}, "structure": {"cell": {"a": 4.351, "c": 10.413}, "sites": [["Sr", "2g", 0, 0.5, 0.2437], ["Pd", "1a", 0, 0, 0], ["Pt", "1c", 0.5, 0.5, 0.5], ["Pt", "1d", 0, 0, 0.5], ["Pt", "2g", 0, 0.5, 0.8574], ["Ge", "1b", 0.5, 0.5, 0], ["Ge", "2g", 0, 0.5, 0.6241]], "relaxed_in": "r²SCAN", "before_relaxation": {"source": "a calculated one from the Alexandria database", "space_group": "P-4m2", "cell": {"a": 4.427, "c": 10.354}, "sites": [["Sr", "2g", 0, 0.5, 0.2436], ["Pd", "1a", 0, 0, 0], ["Pt", "1c", 0.5, 0.5, 0.5], ["Pt", "1d", 0, 0, 0.5], ["Pt", "2g", 0, 0.5, 0.8578], ["Ge", "1b", 0.5, 0.5, 0], ["Ge", "2g", 0, 0.5, 0.6218]]}}, "notes_on_the_results": {"notes": ["No lower state came from starting with parallel spins."]}, "run_times": {"relaxation_and_ground_state": ["The learned potential PET-MAD, first guess at the structure, which DFT may not use (10 atoms): 10 s on 4 vCPUs (AMD EPYC).", "Our DFT code, r²SCAN single point, 5 runs (10 atoms): from 18 s (192 k-points, light settings) to 35 s (432 k-points) on 4 vCPUs (AMD EPYC), summing to 2.1 min.", "Our DFT code, r²SCAN relaxation (10 atoms, 196 k-points, 4 steps): 24 s on 4 vCPUs (AMD EPYC).", "Our DFT code, r²SCAN relaxation (10 atoms, 432 k-points, 5 steps): 15 s on 16 vCPUs (AMD EPYC).", "Our DFT code, r²SCAN single point with band energies (10 atoms, 256 k-points, bands at 115 k-points): 16 s on 16 vCPUs (AMD EPYC).", "Our DFT code, r²SCAN single point with density of states (10 atoms, 147 k-points, 1,176-point k-mesh for the density of states): 16 s on 16 vCPUs (AMD EPYC).", "Our DFT code, r²SCAN+SOC single point with density of states (10 atoms, 147 k-points, 1,176-point k-mesh for the density of states): 53 s on 16 vCPUs (AMD EPYC).", "Together these used 37 vCPU-minutes."]}}